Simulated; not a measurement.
{"formula": "V3F10", "space_group": "Pmma", "property": "plasma frequency and Fermi velocity", "method": {"name": "r²SCAN+U (U = 1 eV on V)", "program": "The DFT code and BoltzTraP2 26.3.1", "known_error": "In our tests on 28 metals, its plasma frequencies missed the measured ones by 13% in the median and were mostly too high, most of all in the magnets Fe and FeSn, at 1.7 and 2.6 times the measured."}, "notes": ["BoltzTraP2 interpolated the bands from 728 irreducible k-points. The sums over the Fermi surface are at 300 K, without spin–orbit coupling. The plasma frequency is Drude's, unscreened. All electrons are taken to have one mean free path λ, which isn't calculated. Correlations that make electrons heavier are left out.", "These figures depend on the U, and this method can leave a real Mott insulator metallic.", "These are the figures of the magnetic order that is given, and can change much with that order.", "The remaining notes are on the crystal's structure and ground state.", "r²SCAN+U can choose the wrong magnetic order, or give one to a crystal that really has none."], "caution": "Some of these results are doubtful; see the notes after them.", "values": {"plasma_frequency_eV": 1.08, "rms_fermi_velocity_1e5_m_per_s": 1.51, "resistivity_times_mean_free_path_1e-16_ohm_m2": 67.2, "lowest_plasma_frequency_eV": 0.18, "highest_plasma_frequency_eV": 1.61, "resistivity_times_mean_free_path_along_best_axis_1e-16_ohm_m2": 31.7, "resistivity_times_mean_free_path_along_worst_axis_1e-16_ohm_m2": null, "spin_polarisation_of_current_percent": 100}, "structure": {"cell": {"a": 7.481, "b": 7.089, "c": 6.324}, "sites": [["V", "2a", 0, 0, 0], ["V", "4h", 0, 0.2736, 0.5], ["F", "2c", 0, 0, 0.5], ["F", "2e", 0.25, 0, 0.0798], ["F", "4j", 0.0504, 0.5, 0.6656], ["F", "4k", 0.25, 0.2709, 0.4226], ["F", "8l", 0.0508, 0.1904, 0.8016]], "relaxed_in": "r²SCAN+U (U = 1 eV on V)", "starting_structure": "a calculated one from the Materials Project"}, "ground_state": {"method": "r²SCAN+U", "program": "dft", "energy_above_hull_meV_per_atom": 55, "magnetic_order": "ferromagnetic", "kind_of_order_is_decided_in_this_method": false}, "notes_on_the_results": {"notes": ["The plasma frequency is 1.61 eV along a, 0.95 along b and 0.18 along c, with a root mean square of 1.08.", "The resistivity times λ is 31.7 × 10⁻¹⁶ Ω m² along a, 79.1 along b and 2200 along c, with a harmonic mean of 67.2. A product of over 999 isn't given as a value, since it is only rough, and the k-mesh's noise can make it far too low.", "The mean plasma frequency is 1.08 eV for the majority spin and 0.00 eV for the minority spin, which add in squares. In these sums the two spins have 0.25 and 0.00 states per eV and atom. With one relaxation time, the current's spin polarisation is 100%, in favour of the majority spin.", "A plasma frequency under 0.2 eV may be mostly the k-mesh's noise.", "The remaining notes are on the crystal's structure and ground state.", "The crystal's relaxation began in space group P222_1 with 26 atoms in the primitive cell, and ended within 0.03 Å of the higher symmetry of space group Pmma.", "The magnetic order is undecided, since the lowest states are too close to rank with confidence.", "The ground state's Fermi level lies about 0.4 eV below a gap of about 0.6 eV, with 2 holes between them for every 26 atoms.", "The crystal comes out as a metal with its U, which suits insulators: a U favours moments, and an order of charges or orbitals that would open a gap can be missed."]}, "run_times": {"this_property": ["r²SCAN+U single point with band energies, 8 runs (26 atoms, 256 k-points, spin-polarised): from 50 s (bands at 364 k-points) to 2.4 min (bands at 320 k-points) on 16 vCPUs (AMD EPYC), summing to 11 min.", "BoltzTraP2, band interpolation and Boltzmann transport, 4 runs (26 atoms, 7 bands): from 3 s (54 irreducible k-points) to 6 s (728 irreducible k-points) on 4 vCPUs (AMD EPYC), summing to 16 s.", "Together these used 3.0 vCPU-hours."]}}